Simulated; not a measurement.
{"formula": "Hf5C4N", "space_group": "Immm", "property": "dilute substitutional solute", "of": {"solute": "O", "on_the_site_of": "N"}, "method": {"name": "r²SCAN supercell, relaxed in a fixed cell and corrected for its strain", "program": "dft", "known_error": "In pure non-magnetic metals, plain r²SCAN missed 22 measured heats of solution by 0.13 eV on average and up to 0.5, 32 changes of volume by 0.6 Å³ and up to 3.8, with transition metals' the worst, and 18 bindings with a vacancy by 0.07 eV and up to 0.2, and all three heats at saturation were 0.3 to 0.7 eV too high; no compound was checked."}, "notes": ["One atom of O took the place of one of N in a supercell of 60 atoms that repeats every 9.8 Å, and the atoms were relaxed in the fixed cell.", "The values leave out spin–orbit coupling."], "values": {"replaces": "N", "heat_of_solution_from_its_element_eV": -5.66, "chemical_potential_of_the_replaced_atom_for_that_heat_from_its_element_eV": -3.81, "heat_of_solution_at_saturation_eV": -0.04, "change_of_volume_Å3_per_solute_atom": 0.7}, "structure": {"cell": {"a": 3.268, "b": 4.615, "c": 16.346}, "sites": [["Hf", "2a", 0, 0, 0], ["Hf", "4i", 0, 0, 0.2], ["Hf", "4i", 0, 0, 0.3982], ["C", "4j", 0.5, 0, 0.0986], ["C", "4j", 0.5, 0, 0.3018], ["N", "2d", 0.5, 0, 0.5]], "relaxed_in": "r²SCAN", "starting_structure": "a calculated one from the Alexandria database"}, "ground_state": {"method": "r²SCAN", "program": "dft", "energy_above_hull_meV_per_atom": 0, "magnetic_order": "none"}, "notes_on_the_results": {"notes": ["Its heat of solution on N is −5.66 eV, counted from O₂ molecules, so dissolving it gives off heat. That is for the growth of the host that favours the solute most, with a chemical potential, counted from the element at 0 K, of −3.81 eV for N, in equilibrium with solid Hf₃C₂N from Alexandria and solid Hf₆C₅ from Alexandria. At saturation the heat on N is −0.04 eV, with chemical potentials, counted from the elements at 0 K, of −5.47 eV for O and −3.65 eV for N, in equilibrium with solid Hf₃C₂N from Alexandria and solid Hf₆C₅O from Alexandria. That heat depends on how stable solid Hf₃C₂N and solid Hf₆C₅O really are, for which only a predicted structure was used. With little or no cost even then, it may dissolve far beyond the dilute limit, or form a compound that isn't listed. The other elements' sites weren't calculated, and may be cheaper.", "Relaxing moves the nearest atoms: 6 Hf by 0.06 Å outwards on average. The O stays on the site, and as nearest neighbours has 6 Hf at 2.38 Å. By the cell's stress and the host's bulk modulus, each atom of O would swell the crystal by 0.7 Å³, or 6% of a mean atom's volume. This state has no moments, and no run started with one on the solute.", "No site between the atoms was calculated. The cell was relaxed again after the O had been pushed 0.3 Å off its place, so that no symmetry could hold it. That gained no more than 0.02 eV. A lower form may still have been missed. Zero-point motion and the entropy of vibrations are left out."]}, "run_times": {"this_property": ["Choice of a supercell: 3 s on 16 vCPUs (AMD EPYC).", "r²SCAN single point (10 atoms, 1,296 k-points): 1.7 min on 4 vCPUs (Intel Xeon 6975P-C).", "r²SCAN single point, 3 runs: from 20 s (10 atoms, 1,296 k-points) to 3.0 min (60 atoms, 216 k-points) on 16 vCPUs (AMD EPYC), summing to 3.8 min.", "r²SCAN relaxation in a fixed cell, 3 runs (60 atoms, 3×3×3 k-mesh): from 33 s (4 steps) to 2.3 min (5 steps) on 16 vCPUs, summing to 3.9 min.", "Together these used 2.2 vCPU-hours.", "Its runs, timed or not, include those on the perfect crystal, but not any shared ones behind its elements' energies and its competing phases."]}}